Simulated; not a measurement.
{"formula": "MgAl2Te4", "space_group": "I-42m", "property": "electric field gradients and quadrupole couplings", "method": {"name": "r²SCAN+rVV10", "program": "dft", "known_error": "In our tests on 74 crystals, 83 quadrupole couplings of various elements lay typically 10% from the measured ones, and within 25% four times in five, though small ones can be far off."}, "notes": ["The gradients are for atoms at rest. Vzz is the tensor's principal value of largest size. A coupling is the size of eQVzz/h, for the isotope's tabulated quadrupole moment Q (Stone, IAEA, INDC(NDS)-0833, 2021).", "Spin–orbit coupling is left out, which can move the gradients at and beside Te. In our tests it moved some heavy elements' by next to nothing, and Bi's in Bi₂Se₃ by over half.", "The remaining notes are on the crystal's structure and ground state.", "The gap in r²SCAN+rVV10 is typically 20 to 30% too narrow, by our tests.", "With spin–orbit coupling a gap in r²SCAN+rVV10 is usually too narrow, so it needn't be nearer the real one than the gap without."], "caution": "The crystal's structure or ground state is in some doubt; see the notes after the results.", "structure": {"cell": {"a": 5.959, "c": 12.593}, "sites": [["Mg", "2a", 0, 0, 0], ["Al", "4d", 0, 0.5, 0.25], ["Te", "8i", 0.2279, 0.2279, 0.3759]], "relaxed_in": "r²SCAN+rVV10", "starting_structure": "a calculated one from the Alexandria database"}, "values": {"sites": {"Mg": {"Vzz_1e21_V_per_m2": -0.34, "asymmetry": 0.0, "isotope": "25Mg", "quadrupole_coupling_size_MHz": 1.65, "highest_NQR_line_MHz": 0.494}, "Al": {"Vzz_1e21_V_per_m2": 0.092, "asymmetry": 0.0, "Vzz_axis": "along c", "isotope": "27Al", "quadrupole_coupling_size_MHz": 0.326, "highest_NQR_line_MHz": 0.098}, "Te": {"Vzz_1e21_V_per_m2": -29.0, "asymmetry": 0.66}}}, "ground_state": {"method": "r²SCAN+rVV10", "program": "dft", "energy_above_hull_meV_per_atom": 17, "magnetic_order": "none"}, "notes_on_the_results": {"notes": ["By Löwdin's projections, Al's p orbital along the axis of Vzz holds 0.60 electrons, and the two across it 0.61 each on average. These counts move charge from anions to cations, so they compare only between sites with like neighbours, and to about 0.03 electron. In our tests an imbalance of under 0.2 electron followed the gradient poorly.", "The remaining notes are on the crystal's structure and ground state.", "The crystal lies 17 meV per atom above another structure of this formula, one built by analogy with a form of ZnAl₂Te₄, in space group I-4."]}, "run_times": {"this_property": ["r²SCAN+rVV10 single point with electric field gradients (7 atoms, 200 k-points): 16 s on 4 vCPUs (AMD EPYC).", "r²SCAN+rVV10 single point (7 atoms, 200 k-points): 18 s on 4 vCPUs (AMD EPYC).", "Together these used 2.3 vCPU-minutes."]}}